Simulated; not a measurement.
{"formula": "MgCm2IrO6", "space_group": "P2_1/c", "property": "Mössbauer parameters", "of": {"nucleus": "193Ir"}, "method": {"name": "r²SCAN", "program": "dft", "known_error": "These runs use the DFT code's usual PAW data, as the ground state did."}, "notes": ["The hyperfine field rests on the calculated magnetic order, leaves out its orbital and dipolar parts, which can be as large, and isn't given as a value. It has hardly been tested at this nucleus, and may be several times off.", "Spin–orbit coupling is left out, which can move the gradients at and beside Cm and Ir. In our tests it moved some heavy elements' by next to nothing, and Bi's in Bi₂Se₃ by over half.", "The gradients are those of the magnetic state, whose order, uneven filling of the orbitals or slight distortion can give a site a gradient or an asymmetry that the structure's symmetry forbids.", "The gradient at Ir depends on how its open d shell is filled, which spin–orbit coupling, left out here, can change. In our tests on four salts of Fe with nearly degenerate d orbitals, the splittings were mostly 1.6 to 3 times too large.", "The remaining notes are on the crystal's structure and ground state.", "Nearly all the compounds of Cm from which the hull is built are copies of like elements' compounds, so a missing competing phase is likelier than usual.", "Without a U, r²SCAN can turn an insulating oxide or halide with moments into a metal.", "The magnetic orders were compared without spin–orbit coupling, which is strong on Ir, and can change which is lowest.", "r²SCAN can give a metal moments that are too large, or that the real one lacks, and can choose the wrong order."], "caution": "The crystal's structure or ground state is in some doubt; see the notes after the results.", "values": {"sites": {"Ir": {"isomer_shift_mm_per_s": -1.15, "quadrupole_splitting_mm_per_s": -3.86, "Vzz_1e21_V_per_m2": -24.7, "asymmetry": 0.28, "Vzz_axis": "at 81° to its shortest bond (to O)", "contact_hyperfine_field_T": null}}}, "structure": {"cell": {"a": 5.418, "b": 5.728, "c": 9.456, "beta": 125.07}, "sites": [["Mg", "2a", 0, 0, 0], ["Cm", "4e", 0.2675, 0.065, 0.7481], ["Ir", "2d", 0.5, 0, 0.5], ["O", "4e", 0.1511, 0.0303, 0.2527], ["O", "4e", 0.2492, 0.7019, 0.0535], ["O", "4e", 0.3637, 0.2047, 0.0526]], "relaxed_in": "r²SCAN", "starting_structure": "a guess, made by putting other elements into another crystal's structure, with its cell estimated from like compounds, by learned potentials and a fit to DFT's volumes"}, "ground_state": {"method": "r²SCAN", "program": "dft", "energy_above_hull_meV_per_atom": 3, "magnetic_order": "ferrimagnetic", "kind_of_order_is_decided_in_this_method": false}, "notes_on_the_results": {"notes": ["The parameters are for atoms at rest. Velocities are for the γ ray of 73 keV. The splitting has the sign of eQVzz, for the ground level's tabulated quadrupole moment Q of +751 mb (Stone, IAEA, INDC(NDS)-0833, 2021).", "At Ir the calculation gives a contact hyperfine field of +29.8 T, counted as positive along the crystal's net spin moment.", "By Löwdin's projections in the DFT code, Ir's d orbitals hold 7.06 electrons, and dxy + dx²−y² − (dxz + dyz)/2 − dz² is −0.43, with z along the axis of Vzz. These counts move charge from anions to cations, so they compare only between sites with like neighbours, and to about 0.03 electron. A positive imbalance makes Vzz more positive, but uneven p orbitals, which aren't counted, often outweigh it.", "The isomer shift is against Ir metal, from the density at the nucleus by a straight line that is fitted to the measured shifts of 7 sites. So few sites make the known error itself unsure, and five of them are complex ions, which we calculated in salts of our own choice.", "The remaining notes are on the crystal's structure and ground state.", "The magnetic order is undecided, since the lowest states are too close to rank with confidence.", "The gap depends on the order: in r²SCAN and on the same k-points, another state, with opposed spins and no net moment, has a gap of 0.21 eV.", "We don't give the band gap with spin–orbit coupling, which is in doubt."]}, "run_times": {"this_property": ["r²SCAN single point with electric field gradients (20 atoms, 768 k-points, spin-polarised): 3.8 min on 16 vCPUs (Intel Xeon).", "r²SCAN single point with electric field gradients on a coarser k-mesh as a check (20 atoms, 378 k-points, spin-polarised): 2.1 min on 16 vCPUs (Intel Xeon).", "r²SCAN single point (20 atoms, 420 k-points, spin-polarised): 1.8 min on 16 vCPUs (Intel Xeon).", "Together these used 2.1 vCPU-hours."]}}